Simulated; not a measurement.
{"formula": "CaCuZn", "space_group": "Pmma", "property": "plasma frequency and Fermi velocity", "method": {"name": "r²SCAN", "program": "The DFT code and BoltzTraP2 26.3.1", "known_error": "In our tests on 28 metals, its plasma frequencies missed the measured ones by 13% in the median and were mostly too high, most of all in the magnets Fe and FeSn, at 1.7 and 2.6 times the measured."}, "notes": ["BoltzTraP2 interpolated the bands from 4995 irreducible k-points. The sums over the Fermi surface are at 300 K, without spin–orbit coupling. The plasma frequency is Drude's, unscreened. All electrons are taken to have one mean free path λ, which isn't calculated. Correlations that make electrons heavier are left out."], "caution": "The crystal's structure or ground state is in some doubt; see the notes after the results.", "values": {"plasma_frequency_eV": 6.29, "rms_fermi_velocity_1e5_m_per_s": 7.94, "resistivity_times_mean_free_path_1e-16_ohm_m2": 10.4, "lowest_plasma_frequency_eV": 5.71, "highest_plasma_frequency_eV": 6.92, "resistivity_times_mean_free_path_along_best_axis_1e-16_ohm_m2": 8.48, "resistivity_times_mean_free_path_along_worst_axis_1e-16_ohm_m2": 13.0}, "structure": {"cell": {"a": 4.275, "b": 3.893, "c": 7.411}, "sites": [["Ca", "2e", 0.25, 0, 0.2339], ["Cu", "2f", 0.25, 0.5, 0.9188], ["Zn", "2f", 0.25, 0.5, 0.5881]], "relaxed_in": "r²SCAN", "starting_structure": "a calculated one from the Alexandria database"}, "ground_state": {"method": "r²SCAN", "program": "dft", "energy_above_hull_meV_per_atom": 45, "magnetic_order": "none"}, "notes_on_the_results": {"notes": ["The plasma frequency is 6.92 eV along a, 6.18 along c and 5.71 along b, with a root mean square of 6.29. On their own k-mesh, these sums have 0.49 states per eV and atom at the Fermi level.", "The resistivity times λ is 8.48 × 10⁻¹⁶ Ω m² along a, 10.8 along c and 13.0 along b, with a harmonic mean of 10.4.", "The remaining notes are on the crystal's structure and ground state.", "Another structure of this formula, one built by analogy with a form of CaAgZn, in space group C2/m, lies 27 meV per atom below the crystal."]}, "run_times": {"this_property": ["r²SCAN single point with band energies (6 atoms, 392 k-points, bands at 115 k-points): 20 s on 4 vCPUs (Intel Xeon).", "r²SCAN single point with band energies, 10 runs (6 atoms, 392 k-points): from 3 s (bands at 276 k-points) to 31 s (bands at 1,665 k-points) on 16 vCPUs, summing to 2.6 min.", "BoltzTraP2, band interpolation and Boltzmann transport, 4 runs (6 atoms): from 10 s (6 bands, 276 irreducible k-points) to 30 s (7 bands, 1,872 irreducible k-points) on 4 vCPUs (AMD EPYC), summing to 69 s.", "BoltzTraP2, band interpolation and Boltzmann transport (6 atoms, 7 bands, 4,995 irreducible k-points): 2.1 min on 32 vCPUs (AMD EPYC).", "Together these used 1.9 vCPU-hours."]}}